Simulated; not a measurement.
{"formula": "Ag2AuZn2", "space_group": "C2/m", "property": "plasma frequency and Fermi velocity", "method": {"name": "r²SCAN", "program": "The DFT code and BoltzTraP2 26.3.1", "known_error": "In our tests on 28 metals, its plasma frequencies missed the measured ones by 13% in the median and were mostly too high, most of all in the magnets Fe and FeSn, at 1.7 and 2.6 times the measured."}, "notes": ["BoltzTraP2 interpolated the bands from 7448 irreducible k-points. The sums over the Fermi surface are at 300 K, without spin–orbit coupling. The plasma frequency is Drude's, unscreened. All electrons are taken to have one mean free path λ, which isn't calculated. Correlations that make electrons heavier are left out."], "structure": {"cell": {"a": 9.64, "b": 4.499, "c": 7.762, "beta": 108.14}, "sites": [["Ag", "4i", 0.049, 0, 0.3456], ["Ag", "4i", 0.1569, 0, 0.0358], ["Au", "4i", 0.2633, 0, 0.7231], ["Zn", "4i", 0.3557, 0, 0.4319], ["Zn", "4i", 0.4527, 0, 0.143]], "relaxed_in": "r²SCAN", "starting_structure": "a calculated one from the Alexandria database"}, "values": {"plasma_frequency_eV": 7.6, "rms_fermi_velocity_1e5_m_per_s": 12.2, "resistivity_times_mean_free_path_1e-16_ohm_m2": 10.8, "lowest_plasma_frequency_eV": 6.71, "highest_plasma_frequency_eV": 8.03, "resistivity_times_mean_free_path_along_best_axis_1e-16_ohm_m2": 9.73, "resistivity_times_mean_free_path_along_worst_axis_1e-16_ohm_m2": 13.2}, "ground_state": {"method": "r²SCAN", "program": "dft", "energy_above_hull_meV_per_atom": 30, "magnetic_order": "none"}, "notes_on_the_results": {"notes": ["The plasma frequency is 8.03 eV along b, 7.99 at 3° from [101] and 6.71 at 10° from [10−1], with a root mean square of 7.60. On their own k-mesh, these sums have 0.24 states per eV and atom at the Fermi level.", "The resistivity times λ is 9.73 × 10⁻¹⁶ Ω m² at 3° from [101], 10.1 along b and 13.2 at 10° from [10−1], with a harmonic mean of 10.8."]}, "run_times": {"this_property": ["r²SCAN single point with band energies, 17 runs (10 atoms, 288 k-points): from 9 s (bands at 134 k-points) to 29 s (bands at 1,064 k-points) on 16 vCPUs (AMD EPYC), summing to 6.6 min.", "BoltzTraP2, band interpolation and Boltzmann transport, 4 runs (10 atoms, 6 bands): from 12 s (134 irreducible k-points) to 49 s (2,664 irreducible k-points) on 4 vCPUs (AMD EPYC), summing to 85 s.", "BoltzTraP2, band interpolation and Boltzmann transport (10 atoms, 6 bands, 7,448 irreducible k-points): 2.5 min on 32 vCPUs (AMD EPYC).", "Together these used 3.2 vCPU-hours."]}}